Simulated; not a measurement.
{"formula": "CsBeBr3", "space_group": "C2/m", "property": "electric field gradients and quadrupole couplings", "method": {"name": "r²SCAN+rVV10", "program": "dft", "known_error": "In our tests on 74 crystals, 83 quadrupole couplings of various elements lay typically 10% from the measured ones, and within 25% four times in five, though small ones can be far off."}, "notes": ["The gradients are for atoms at rest. Vzz is the tensor's principal value of largest size. A coupling is the size of eQVzz/h, for the isotope's tabulated quadrupole moment Q (Stone, IAEA, INDC(NDS)-0833, 2021). A site's number counts its element's sites in the structure's order.", "The remaining notes are on the crystal's structure and ground state.", "The gap of a halide in r²SCAN+rVV10 is typically 25 to 35% too narrow, by our tests."], "caution": "Some of these results are doubtful; see the notes after them.", "structure": {"cell": {"a": 11.577, "b": 9.503, "c": 5.777, "beta": 90.73}, "sites": [["Cs", "4i", 0.1735, 0, 0.7247], ["Be", "4g", 0, 0.3457, 0], ["Br", "4i", 0.3961, 0, 0.2051], ["Br", "8j", 0.1076, 0.2205, 0.2238]], "relaxed_in": "r²SCAN+rVV10", "starting_structure": "a guess, made by putting other elements into another crystal's structure, and relaxing or resizing it with learned potentials"}, "values": {"sites": {"Cs": {"Vzz_1e21_V_per_m2": 1.79, "asymmetry": 0.44, "isotope": "133Cs", "quadrupole_coupling_size_MHz": 0.148, "highest_NQR_line_MHz": 0.031}, "Be": {"Vzz_1e21_V_per_m2": -0.21, "asymmetry": 0.88, "isotope": "9Be", "quadrupole_coupling_size_MHz": 0.273, "highest_NQR_line_MHz": 0.153}, "Br1": {"Vzz_1e21_V_per_m2": -21.2, "asymmetry": 0.1, "Vzz_axis": "at 90° to its shortest bond (to Be)", "isotope": "79Br", "quadrupole_coupling_size_MHz": 158, "highest_NQR_line_MHz": 79.3}, "Br2": {"Vzz_1e21_V_per_m2": 20.5, "asymmetry": 0.18, "Vzz_axis": "towards a neighbouring Be", "isotope": "79Br", "quadrupole_coupling_size_MHz": 153, "highest_NQR_line_MHz": 77.1}}}, "ground_state": {"method": "r²SCAN+rVV10", "program": "dft", "energy_above_hull_meV_per_atom": 0, "magnetic_order": "none"}, "notes_on_the_results": {"notes": ["By Löwdin's projections, Br1's p orbital along the axis of Vzz holds 1.87 electrons, and the two across it 1.67 each on average; Br2's p orbital along the axis of Vzz holds 1.63 electrons, and the two across it 1.84 each on average. These counts move charge from anions to cations, so they compare only between sites with like neighbours, and to about 0.03 electron. In our tests such counts followed large changes of a gradient, but not always those of about 10%.", "Where the asymmetry is near 1, Vzz's sign and axis say little."]}, "run_times": {"this_property": ["r²SCAN+rVV10 single point with electric field gradients (10 atoms, 120 k-points): 4 s on 16 vCPUs (AMD EPYC).", "r²SCAN+rVV10 single point (10 atoms, 120 k-points): 7 s on 16 vCPUs (AMD EPYC).", "Together these used 2.9 vCPU-minutes."]}}